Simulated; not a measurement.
{"formula": "Ba2LaSbO6", "space_group": "C2/m", "property": "lattice thermal conductivity", "of": {"temperature_K": 300}, "method": {"name": "the phonons' Boltzmann equation with three-phonon, four-phonon and isotope scattering, and wave-like tunnelling between branches, on forces from r²SCAN", "program": "The DFT code, phono3py 4.13 and FourPhonon 1.3, with our own scripts for the force constants", "known_error": "In our test of r²SCAN near 300 K on 7 crystals with such strongly damped phonons, it was typically a factor of 1.4 from the measured value, and mostly too low."}, "notes": ["The crystal is taken as perfectly ordered, and any mixing of its elements on one kind of site, as in a solid solution, would usually lower the conductivity, and greatly if their masses differ widely.", "The conductivity is a mean over directions, for the perfect lattice as it is at 0 K, whether or not that survives to this temperature.", "The force constants were fitted to the forces in 142 randomly displaced supercells, with Born charges found by perturbation theory with r²SCAN.", "The strongest bonds set the cubic forces' share, which says little of a loosely held atom.", "The carriers' medians are weighted by the heat that each mode carries, and that of the free path needn't be the product of the other two. These medians follow whichever modes still carry the heat, so more scattering can raise them.", "Branches are counted from the lowest at each wavevector.", "The phonons' mesh has 990 wavevectors, and a listed mode's share of the heat is that of all its equivalent wavevectors together. The modes nearest Γ also stand for the longer waves that the mesh misses, so their shares, and those of the lowest frequencies, depend on the mesh. The four-phonon rates are sampled at random, so the lifetime and share of a mode that is scattered mostly that way can be far off.", "Tunnelling between branches is in the conductivity, and is left out of the shares of the heat and of the medians.", "The grains' walls are taken to scatter every phonon. The values by axis within one grain have the bulk crystal's tunnelling.", "An element's sites are numbered in the order in which the structure lists them.", "Wavevectors q are in the reciprocal axes of the conventional cell.", "The values leave out spin–orbit coupling.", "The remaining notes are on the crystal's structure and ground state.", "The gap in r²SCAN is typically 20 to 30% too narrow, by our tests."], "caution": "Some of these results are doubtful; see the notes after them.", "structure": {"cell": {"a": 10.554, "b": 6.095, "c": 6.152, "beta": 125.24}, "sites": [["Ba", "4i", 0.2481, 0, 0.7441], ["La", "2a", 0, 0, 0], ["Sb", "2d", 0, 0.5, 0.5], ["O", "4i", 0.2721, 0, 0.2139], ["O", "8j", 0.0312, 0.2689, 0.3045]], "relaxed_in": "r²SCAN", "starting_structure": "a calculated one from the Materials Project"}, "values": {"conductivity_W_per_m_K": 1.4, "conductivity_by_axis_W_per_m_K": {"a": 1.4, "b": 1.4, "c": 1.5}, "principal_conductivities_W_per_m_K": [1.3, 1.4, 1.6], "isotopically_pure_conductivity_W_per_m_K": 1.5, "conductivity_in_100_nm_grains_W_per_m_K": 1.4, "conductivity_by_axis_within_one_100_nm_grain_W_per_m_K": {"a": 1.3, "b": 1.4, "c": 1.4}, "frequency_below_which_heat_is_carried_in_100_nm_grains_cm-1": {"50%": 100, "90%": 350}, "percent_of_heat_by_the_lowest_three_branches_in_100_nm_grains": 41, "lattice_thermal_diffusivity_mm2_per_s": 0.68, "isochoric_heat_capacity_MJ_per_m3_K": 2.14, "heat_carriers": {"median_free_path_nm": 2.3, "median_speed_km_per_s": 2.2, "median_lifetime_ps": 1.3, "percent_of_heat_capacity_that_carries_half_the_heat": 5.8}, "frequency_below_which_heat_is_carried_cm-1": {"50%": 83, "90%": 342}, "percent_of_heat_by_frequency_cm-1": {"0 to 100": 54, "100 to 200": 31, "200 to 300": 5, "300 to 400": 5, "400 to 500": 1, "500 to 600": 4, "over 600": 1}, "percent_of_heat_by_branch": {"1": 14, "2": 21, "3": 10, "4": 3, "5": 2, "6": 2, "7 to 30": 48}, "modes_that_carry_the_most_heat": [{"branch": 2, "at": "q = (0, 0, 1/9)", "equivalent_wavevectors": 2, "frequency_cm-1": 23, "speed_km_per_s": 3.3, "lifetime_ps": 26, "percent_of_heat": 2.7}, {"branch": 3, "at": "q = (0, 1/11, 0)", "equivalent_wavevectors": 2, "frequency_cm-1": 28, "speed_km_per_s": 5.4, "lifetime_ps": 12, "percent_of_heat": 2.3}, {"branch": 2, "at": "q = (0, 1/11, 1/9)", "equivalent_wavevectors": 4, "frequency_cm-1": 26, "speed_km_per_s": 3.2, "lifetime_ps": 10, "percent_of_heat": 1.7}, {"branch": 3, "at": "q = (0, 0, 1/9)", "equivalent_wavevectors": 2, "frequency_cm-1": 40, "speed_km_per_s": 5.2, "lifetime_ps": 6.0, "percent_of_heat": 1.6}, {"branch": 3, "at": "q = (1/5, 0, −1/9)", "equivalent_wavevectors": 2, "frequency_cm-1": 38, "speed_km_per_s": 5.3, "lifetime_ps": 5.1, "percent_of_heat": 1.4}, {"branch": 2, "at": "q = (1/5, 0, −1/9)", "equivalent_wavevectors": 2, "frequency_cm-1": 23, "speed_km_per_s": 3.3, "lifetime_ps": 13, "percent_of_heat": 1.3}, {"branch": 2, "at": "q = (1/5, 1/11, −1/9)", "equivalent_wavevectors": 4, "frequency_cm-1": 26, "speed_km_per_s": 3.3, "lifetime_ps": 5.8, "percent_of_heat": 1.0}, {"branch": 2, "at": "q = (1/5, 0, 0)", "equivalent_wavevectors": 2, "frequency_cm-1": 20, "speed_km_per_s": 2.6, "lifetime_ps": 14, "percent_of_heat": 0.9}], "heat_capacity_weighted_anharmonic_linewidth_percent_of_frequency": 4.9, "cubic_forces_at_classical_thermal_displacements_percent_of_harmonic": 15, "four_phonon_percent_of_heat_carrying_phonons_scattering": 21, "tunnelling_percent_of_conductivity": 24}, "ground_state": {"method": "r²SCAN", "program": "dft", "energy_above_hull_meV_per_atom": 0, "magnetic_order": "none"}, "notes_on_the_results": {"notes": ["The direction of the lowest principal value lies 14° from the normal to b and c.", "The conductivity would be 27% higher without four-phonon scattering, and 3% lower in the relaxation-time approximation.", "Our own correction for the longest sound waves, which phono3py's mesh samples poorly, gives 6% of the conductivity.", "Tunnelling isn't calculated again for the mean values without four-phonon scattering, with one isotope of each element and in grains, but is held at 0.34 W/(m K).", "By the fitted force constants, the lowest optical mode at Γ is 43 cm⁻¹, with 98% of its kinetic energy on O (98% on O2); and the lowest mode of the waves that double the cell, at the zone-boundary point q = (1, 0, 0), is 30 cm⁻¹, with 54% of its kinetic energy on Ba and 46% on O (45% on O2). Under 40 cm⁻¹ the fit can be off by tens of cm⁻¹, and can hide a weak instability.", "At 300 K its phonons are strongly damped. Heat then also shifts their frequencies, which is left out, and can change the value by a third or more.", "A separate calculation of its harmonic spectrum, by frozen waves, found no imaginary mode at its own wavevectors.", "The remaining notes are on the crystal's structure and ground state.", "The crystal's relaxation began in space group P2_1/c with 20 atoms in the primitive cell, and ended within 0.03 Å of the higher symmetry of space group C2/m."]}, "run_times": {"this_property": ["Drawing of randomly displaced supercells: 2 s on 4 vCPUs (AMD EPYC).", "r²SCAN single point, 120 runs: from 10 s (30 atoms, 4 k-points) to 37 s (40 atoms, 2×2×2 k-mesh) on 4 vCPUs (AMD EPYC), summing to 38 min.", "r²SCAN single point, 26 runs (50 atoms): from 8 s to 26 s (both of those: 2×2×2 k-mesh) on 16 vCPUs, summing to 4.9 min.", "r²SCAN DFPT permittivity and Born charges with their ground state (10 atoms, 60 k-points, further k-points of its own for the field's response): 14 s on 16 vCPUs (AMD EPYC).", "phono3py and FourPhonon, phonon Boltzmann transport with three-phonon scattering and randomly sampled four-phonon processes, after a fit of force constants to given forces (10 atoms, 990 three-phonon q-points): 6.5 min on 16 vCPUs (AMD EPYC).", "Together these used 5.7 vCPU-hours."]}}